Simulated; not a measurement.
{"material": "amorphous Al₇₆Hf₁₅Si₉ oxide", "family": "amorphous high-κ oxides", "design": {"base": "Al", "second": "Hf", "second_percent": 15, "third": "Si", "third_percent": 9, "fourth": null, "fourth_percent": 0, "nitrogen": 0}, "nominal_atomic_percent": {"Al": 29.01, "Hf": 5.73, "O": 61.83, "Si": 3.44}, "method": "One cell of this glass, which learned potentials quenched from the melt and DFT then relaxed. One cell's values scatter about the glass's. Springs kept the hot anions from pairing. So fast a quench leaves more disorder than a real glass has, and the composition may really crystallise or unmix. VASP then calculated the cells in r²SCAN+rVV10 at one k-point, without spin. A cell counts as relaxed if no force is over 0.15 eV/Å. A learned potential proposes how the ions follow a strain or a field, and directions in which it slides are pinned. That can leave one cell's modulus a fifth too high. The moduli are Voigt's averages, an upper bound. Neighbours are counted within 1.32 times the cation's usual distance to its three nearest anions, and their means are over the cations. The mean bond length averages each kind of bond's median. The formation energy is from the elements' crystals and molecules, whose runs had their own cutoff and k-meshes, with no correction. The electrons' responses are plain r²SCAN's. The spectrum is of independent electrons on a finer mesh, with the empty bands raised by HSE06's shift. Tauc's line is fitted where α is 30,000 to 200,000 per cm, and no gap is given where it ends well below the cells' lowest transitions. The index is at 633 nm, from ε∞ in a finite field, with that spectrum's dispersion.", "check_against_measurements": {"summary": "Against measurements on dense films and bulk glasses of oxides and oxynitrides, this method's mean error, and its root-mean-square error in a change, were: density 1% low and 5% (45 cases); Young's modulus 18% low and 21% (29 cases); index 1% high and 3% (34 cases); dielectric constant κ 3% low and 37% (76 cases); Tauc gap 13% low and 23% (31 cases, and 1 with no value). Over amorphous materials of all sorts, they were 1% high and 2% for 50 bond lengths, and 1% high and 13% for 53 coordination numbers. No formation energy or thermal conductivity was compared.", "properties": {"density": {"bar": "met", "least_change_taken_as_resolved": "12%"}, "Young's modulus": {"bar": "missed, with an error in a change of 21% (23% among films), against a bar of 11% and 64% for predicting no change", "least_change_taken_as_resolved": "26%"}, "refractive index": {"bar": "missed, with an error in a change of 4.1% among films, against a bar of 3.5% and 19% for predicting no change", "least_change_taken_as_resolved": "7%"}, "dielectric constant κ": {"bar": "missed, with an error in a change of 37% (45% among films), against a bar of 15% and 90% for predicting no change", "least_change_taken_as_resolved": "57%"}, "Tauc gap": {"bar": "missed, with an error in a change of 23%, against a bar of 9% and 39% for predicting no change", "least_change_taken_as_resolved": "26%"}, "mean bond length": {"bar": "missed, with an error in a change of 2.7% among films, against a bar of 2% and 22% for predicting no change", "least_change_taken_as_resolved": "4%"}, "mean coordination number": {"bar": "missed, with an error in a change of 13% (15% among films), against a bar of 10% and 69% for predicting no change", "least_change_taken_as_resolved": "17%"}}}, "atoms_in_the_cell": {"Al": 30, "Hf": 6, "O": 63, "Si": 3}, "density_g_per_cm3": 4.272, "youngs_modulus_gpa": 164.218, "mean_coordination": 4.846, "mean_bond_length_angstrom": 1.866, "formation_energy_ev_per_atom": -3.293, "static_dielectric_constant": 9.228, "refractive_index": 1.728, "tauc_gap_ev": 5.97, "bulk_modulus_gpa": 119.962, "shear_modulus_gpa": 64.559, "electronic_dielectric_constant": 2.936, "hse06_gap_between_levels_at_gamma_ev": 5.398, "failures": [], "structure_from_the_learned_potential": {"cubic_cell_side_angstrom": 10.481, "positions_angstrom": {"Al": [[7.823, 8.587, 1.232], [5.314, 9.151, 7.228], [4.261, 1.603, 1.861], [5.843, 6.945, 2.453], [0.212, 8.712, 7.897], [1.804, 2.822, 5.614], [9.072, 4.718, 1.711], [2.511, 6.575, 2.13], [5.916, 4.112, 2.609], [3.622, 6.745, 7.009], [0.409, 4.968, 4.228], [7.253, 1.185, 4.973], [5.038, 7.965, 9.626], [1.469, 10.323, 5.88], [1.473, 7.352, 5.181], [9.283, 7.362, 3.219], [8.051, 4.978, 9.167], [9.237, 0.124, 6.362], [2.04, 9.243, 0.171], [3.991, 0.274, 9.427], [7.789, 5.218, 4.341], [5.266, 9.824, 1.165], [7.173, 8.378, 4.961], [9.064, 3.423, 6.354], [1.136, 1.423, 8.649], [2.682, 3.963, 2.958], [7.925, 8.2, 8.587], [4.462, 1.201, 6.429], [6.58, 6.121, 6.88], [3.496, 3.955, 7.926]], "Hf": [[1.918, 3.629, 0.116], [0.644, 5.036, 7.704], [10.455, 6.965, 10.274], [0.477, 9.912, 3.067], [5.044, 3.937, 5.493], [4.039, 8.961, 4.054]], "O": [[4.797, 0.916, 0.309], [7.027, 10.36, 1.376], [10.262, 1.023, 2.123], [7.721, 4.242, 2.725], [7.818, 1.414, 3.388], [9.322, 8.875, 2.239], [10.353, 6.902, 8.246], [7.104, 4.636, 5.983], [4.341, 3.639, 3.536], [0.352, 7.969, 3.964], [4.905, 6.29, 9.573], [3.059, 3.981, 5.97], [6.019, 8.372, 3.662], [9.116, 4.245, 7.965], [5.921, 2.382, 1.96], [1.881, 9.914, 1.726], [2.6, 1.28, 6.095], [4.928, 5.536, 6.881], [8.404, 1.774, 6.246], [0.686, 5.883, 5.821], [6.331, 7.817, 6.392], [3.27, 7.418, 5.396], [0.362, 0.369, 7.461], [6.565, 4.223, 9.613], [3.996, 7.42, 2.568], [2.635, 4.958, 1.448], [4.786, 0.293, 7.921], [9.975, 5.773, 2.798], [7.726, 9.998, 5.394], [3.887, 9.139, 10.369], [5.987, 5.512, 3.875], [4.79, 9.945, 5.676], [9.286, 4.325, 4.834], [7.579, 6.459, 8.265], [1.601, 7.452, 0.913], [8.66, 8.175, 10.188], [8.329, 2.137, 0.816], [4.089, 8.111, 7.973], [7.69, 7.031, 2.188], [1.354, 3.377, 4.006], [10.443, 3.58, 1.443], [10.421, 0.178, 5.01], [2.294, 0.4, 9.462], [1.981, 5.797, 3.638], [2.787, 2.517, 1.721], [6.336, 8.908, 8.767], [2.595, 5.597, 7.862], [5.446, 5.232, 1.341], [1.275, 8.63, 6.52], [5.681, 1.935, 5.223], [0.293, 2.018, 10.086], [0.385, 3.205, 6.571], [8.992, 9.148, 7.511], [5.963, 8.189, 0.858], [8.909, 5.487, 0.138], [8.279, 6.996, 4.7], [0.736, 8.821, 9.552], [4.714, 2.834, 7.27], [3.929, 3.953, 9.774], [0.874, 5.149, 9.812], [1.997, 3.037, 8.519], [4.501, 0.0, 2.652], [2.239, 9.794, 4.336]], "Si": [[5.233, 4.886, 10.218], [7.313, 1.435, 1.89], [9.954, 2.079, 1.016]]}}, "structure_relaxed_by_dft": {"cubic_cell_side_angstrom": 10.494, "positions_angstrom": {"Al": [[7.828, 8.576, 1.196], [5.306, 9.158, 7.235], [4.3, 1.537, 1.821], [5.852, 6.932, 2.456], [0.22, 8.735, 7.908], [1.807, 2.858, 5.613], [9.081, 4.749, 1.71], [2.51, 6.59, 2.16], [5.936, 4.085, 2.607], [3.618, 6.738, 7.025], [0.428, 5.094, 4.234], [7.28, 1.188, 4.987], [5.043, 7.956, 9.623], [1.495, 10.343, 5.88], [1.471, 7.433, 5.122], [9.248, 7.398, 3.219], [8.056, 4.99, 9.168], [9.283, 0.147, 6.361], [2.043, 9.222, 0.189], [3.989, 0.245, 9.438], [7.805, 5.211, 4.338], [5.269, 9.776, 1.163], [7.185, 8.403, 4.975], [9.088, 3.453, 6.347], [1.137, 1.393, 8.703], [2.744, 3.742, 2.887], [7.928, 8.214, 8.562], [4.478, 1.204, 6.426], [6.612, 6.137, 6.848], [3.478, 3.925, 7.954]], "Hf": [[1.862, 3.65, 0.106], [0.63, 5.096, 7.694], [10.461, 6.999, 10.305], [0.444, 9.916, 3.085], [5.056, 3.943, 5.514], [4.054, 8.925, 4.076]], "O": [[4.85, 0.86, 0.286], [7.036, 10.33, 1.394], [10.275, 1.058, 2.179], [7.739, 4.238, 2.717], [7.817, 1.414, 3.39], [9.366, 8.856, 2.143], [10.352, 6.937, 8.276], [7.132, 4.619, 5.987], [4.364, 3.592, 3.546], [0.135, 8.106, 4.119], [4.923, 6.281, 9.576], [3.079, 3.989, 5.997], [6.032, 8.359, 3.676], [9.135, 4.269, 7.967], [5.931, 2.358, 1.947], [1.854, 9.889, 1.745], [2.625, 1.294, 6.028], [4.957, 5.571, 6.843], [8.44, 1.792, 6.242], [0.689, 5.956, 5.865], [6.354, 7.852, 6.411], [3.307, 7.458, 5.436], [0.381, 0.375, 7.482], [6.574, 4.217, 9.623], [4.029, 7.4, 2.562], [2.539, 4.92, 1.591], [4.745, 0.275, 7.915], [9.973, 5.824, 2.781], [7.783, 10.015, 5.374], [3.891, 9.121, 10.389], [5.992, 5.473, 3.874], [4.828, 9.962, 5.668], [9.331, 4.375, 4.833], [7.59, 6.465, 8.253], [1.647, 7.438, 0.882], [8.649, 8.174, 10.163], [8.335, 2.093, 0.805], [4.095, 8.106, 7.989], [7.691, 7.043, 2.185], [1.415, 3.526, 4.01], [10.437, 3.592, 1.438], [10.482, 0.268, 5.017], [2.294, 0.373, 9.512], [1.828, 6.204, 3.717], [2.813, 2.431, 1.666], [6.334, 8.92, 8.773], [2.612, 5.572, 7.883], [5.433, 5.204, 1.346], [1.301, 8.666, 6.545], [5.714, 1.943, 5.249], [0.302, 2.012, 10.131], [0.402, 3.254, 6.566], [9.011, 9.18, 7.515], [5.975, 8.161, 0.84], [8.921, 5.493, 0.126], [8.233, 6.982, 4.698], [0.731, 8.836, 9.573], [4.718, 2.83, 7.292], [3.904, 3.967, 9.82], [0.883, 5.178, 9.828], [2.001, 2.996, 8.56], [4.502, 10.45, 2.642], [2.218, 9.701, 4.344]], "Si": [[5.237, 4.877, 10.228], [7.32, 1.4, 1.888], [9.956, 2.077, 1.04]]}}, "run_times": ["melt and quench on the learned potential PET-MAD-S 1.6 (with VASP's single points, to correct its pressure), 6 runs (97 to 102 atoms): 5,295 to 8,649 s each on 4 vCPUs (AMD EPYC).", "r²SCAN+rVV10 relaxation in VASP, 6 runs (97 to 102 atoms): 232 to 544 s each on 16 vCPUs (AMD EPYC, Intel Xeon).", "r²SCAN response to a field in VASP, 4 runs (97 to 102 atoms): 439 to 1,080 s each on 16 vCPUs (AMD EPYC, Intel Xeon).", "r²SCAN+rVV10 force constants in VASP, 4 runs (97 to 102 atoms): 426 to 773 s each on 16 vCPUs (AMD EPYC).", "r²SCAN+rVV10 elastic constants in VASP, 6 runs (97 to 102 atoms): 624 to 1,234 s each on 16 vCPUs (AMD EPYC).", "HSE06 levels in VASP, 4 runs (97 to 102 atoms): 74 to 147 s each on 16 vCPUs (AMD EPYC, Intel Xeon).", "r²SCAN optical spectrum in VASP, 4 runs (97 to 102 atoms): 522 to 687 s each on 16 vCPUs (AMD EPYC)."]}